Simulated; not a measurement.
{"formula": "CaGa2S4", "space_group": "P2_1/c", "property": "effective masses", "method": {"name": "r²SCAN without spin–orbit coupling or phonons, as the bare bands' conductivity masses, averaged over each edge's carriers at 300 K", "program": "The DFT code and BoltzTraP2 26.3.1", "known_error": "We have no test on bands as narrow as its holes', whose masses depend strongly on the functional, and whose real carriers often hop as small polarons, while in our tests the electrons' masses of 12 semiconductors were 8% off HSE06's."}, "notes": ["A carrier's mass is the harmonic mean over directions.", "The distance to the next band is the least at one k-point, among the states within 0.1 eV of the edge.", "Values are capped at 50 mₑ. A heavier mass is only rough, and the interpolation's noise can make it far too light.", "The remaining notes are on the crystal's structure and ground state.", "The gap in r²SCAN is typically 20 to 30% too narrow, by our tests."], "structure": {"cell": {"a": 7.262, "b": 27.129, "c": 6.862, "beta": 109.4}, "sites": [["Ca", "4e", 0.0464, 0.1931, 0.0995], ["Ca", "4e", 0.3268, 0.5708, 0.9432], ["Ga", "4e", 0.0167, 0.0645, 0.2328], ["Ga", "4e", 0.2687, 0.0519, 0.9454], ["Ga", "4e", 0.291, 0.1502, 0.631], ["Ga", "4e", 0.4488, 0.7347, 0.0814], ["S", "4e", 0.0106, 0.5973, 0.5857], ["S", "4e", 0.0195, 0.6302, 0.0723], ["S", "4e", 0.215, 0.5144, 0.2362], ["S", "4e", 0.2421, 0.7469, 0.7544], ["S", "4e", 0.2636, 0.2207, 0.8076], ["S", "4e", 0.3141, 0.0292, 0.282], ["S", "4e", 0.4297, 0.1576, 0.3733], ["S", "4e", 0.489, 0.0982, 0.8609]], "relaxed_in": "r²SCAN", "starting_structure": "a measured one from the Crystallography Open Database"}, "values": {"electron_mass_mₑ": 0.94, "electron_masses_by_direction_mₑ": {"at 7° from [101]": 0.6, "at 11° from [10−1]": 0.71, "along b": 8.2}, "electron_density_of_states_mass_mₑ": 1.2, "effective_density_of_conduction_states_at_300_K_per_cm3": 3.2e+19, "conduction_bottom_at": "Γ", "distance_to_the_next_conduction_band_eV": 0.0, "hole_mass_mₑ": 3.3, "hole_masses_by_direction_mₑ": {"at 8° from a": 1.9, "at 8° from the normal to the ab plane": 2.6, "along b": "over 50"}, "hole_density_of_states_mass_mₑ": 3.3, "effective_density_of_valence_states_at_300_K_per_cm3": 1.5e+20, "valence_top_at": "Γ", "distance_to_the_next_valence_band_eV": 0.0}, "ground_state": {"method": "r²SCAN", "program": "dft", "energy_above_hull_meV_per_atom": 0, "magnetic_order": "none"}, "notes_on_the_results": {"notes": ["Holes, whose edge lies at Γ: 1.93 mₑ at 8° from a, 2.64 at 8° from the normal to the ab plane and 110 along b, with a harmonic mean of 3.31. Their density-of-states mass, with all bands and valleys, is 3.33 mₑ. Two bands meet at the edge, to within 5 meV."]}, "run_times": {"this_property": ["r²SCAN single point with band energies, 5 runs (56 atoms, 12 k-points): from 38 s (bands at 25 k-points) to 7.0 min (bands at 320 k-points) on 16 vCPUs (AMD EPYC), summing to 16 min.", "BoltzTraP2, band interpolation and Boltzmann transport (56 atoms, 12 bands, 226 irreducible k-points): 4 s on 4 vCPUs (AMD EPYC).", "Together these used 4.4 vCPU-hours."]}}